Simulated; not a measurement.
{"formula": "LaPdIn5", "space_group": "P4/mmm", "property": "surface energy and work function", "of": {"face": "(0 0 1)", "terminations": ["2 In, with Pd at 1.49 Å beneath it as cut", "LaIn, with 2 In at 2.32 Å beneath it as cut"]}, "method": {"name": "r²SCAN on a slab", "program": "dft", "known_error": "In our r²SCAN tests, work functions were 0.2 eV too low on average and up to 0.7 (37 faces of 16 crystals), and five elements' mean surface energies within 21% of measurement; compounds' are untested."}, "notes": ["The surface stress is rough: in our test on one face of a metal, it went from 0.8 to 1.9 N/m with the mesh and the thickness.", "The cut breaks 17.7 In–In (3.33 Å) and 17.7 La–In (3.33 Å) bonds per nm², for the two new faces together.", "The slab's two sides differ, so its energy and stress are their means, and any pair of numbers is in the order of the terminations.", "The slab is bare and stoichiometric. A learned potential (PET-OMat) chose its cut and starting positions, from which r²SCAN relaxed it, with its middle held. A reconstruction may have been missed, and no other thickness was tried."], "values": {"mean_surface_energy_J_per_m2": 0.79, "work_function_eV": [4.2, 2.79], "mean_tensile_surface_stress_averaged_over_directions_N_per_m": 1.3, "outer_atoms_move_out_from_slab_middle_A": [{"In": 0.11}, {"La": -0.08, "In": -0.25}]}, "structure": {"cell": {"a": 4.759, "c": 7.636}, "sites": [["La", "1a", 0, 0, 0], ["Pd", "1b", 0, 0, 0.5], ["In", "1c", 0.5, 0.5, 0], ["In", "4i", 0, 0.5, 0.3044]], "relaxed_in": "r²SCAN", "starting_structure": "a calculated one from the Alexandria database", "slab": {"atoms": 14, "thickness_A": 15.3, "surface_cell": {"a": 4.76, "b": 4.76, "gamma": 90.0}}}, "ground_state": {"method": "r²SCAN", "program": "dft", "energy_above_hull_meV_per_atom": 0, "magnetic_order": "none"}, "notes_on_the_results": {"notes": ["Another cut of this face gives 0.92 J/m²."]}, "run_times": {"this_property": ["The learned potential PET-OMat, first guess at the structure, which DFT may not use (7 atoms): 9 s on 4 vCPUs (Intel Xeon).", "The learned potential PET-OMat, screening and relaxations of candidate slabs, 3 runs (at most 112 atoms): from 27 s (1 face) to 3.7 min (13 faces) on 16 vCPUs, summing to 4.8 min.", "r²SCAN relaxation in a fixed cell, 5 runs (cell with vacuum): from 22 s (14 atoms, 64 k-points, 4 steps) to 79 s (35 atoms, 24 k-points, 5 steps) on 16 vCPUs, summing to 4.5 min.", "r²SCAN single point, 6 runs: from 22 s (14 atoms, 9×9×9 k-mesh) to 2.7 min (42 atoms, 48 k-points, cell with vacuum) on 16 vCPUs (Intel Xeon), summing to 7.6 min.", "r²SCAN single point, 4 runs: from 44 s (7 atoms, 1,296 k-points) to 3.2 min (7 atoms, 1,404 k-points) on 4 vCPUs (Intel Xeon), summing to 6.1 min.", "Together these used 4.9 vCPU-hours.", "These runs were for 5 cuts of its faces together."]}}